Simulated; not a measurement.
{"formula": "SbO2", "space_group": "Pna2_1", "property": "relaxed structure and formation energy", "method": {"name": "r²SCAN", "program": "our DFT code", "known_error": "On oxides and halides in our tests, it missed measured formation enthalpies by 0.07 eV per atom and volumes by 1% on average. Its competing phases and elements may have used any of our builds. Put on one zero, their energies agreed within 0.13 meV per atom in nine of ten, but about one magnetic run in fifty ended in another state."}, "notes": ["A learned potential took the relaxation's first steps, and DFT finished it. No distortion of lower symmetry was looked for, except any that an order of spins or orbitals brings, so the crystal may be unstable against one.", "The values with spin–orbit coupling rest on a further run, with no atom moved. All the others leave it out. In our tests on six compounds, our DFT code and VASP differed by 0.01 eV per atom on average in the coupling's effect on the formation energy.", "The hull is built from a list of measured and predicted phases of these elements, in the same method. Most of those were relaxed by a learned potential and then loosely by DFT, which in a few left the potential's cell as it was.", "A label such as Sb1 counts that element's sites, in the structure's order.", "The formation energy is relative to rhombohedral Sb and O₂ molecules.", "The gap in r²SCAN is typically 20 to 30% too narrow, by our tests."], "structure": {"cell": {"a": 5.458, "b": 4.839, "c": 11.852}, "sites": [["Sb", "4a", 0.0228, 0.0378, 0], ["Sb", "4a", 0.1303, 0.5011, 0.2485], ["O", "4a", 0.0772, 0.8011, 0.8051], ["O", "4a", 0.1502, 0.6658, 0.4064], ["O", "4a", 0.1537, 0.2976, 0.6925], ["O", "4a", 0.1811, 0.34, 0.0942]], "relaxed_in": "r²SCAN", "before_relaxation": {"source": "a measured one from the Crystallography Open Database", "space_group": "Pna2_1", "cell": {"a": 5.434, "b": 4.809, "c": 11.779}, "sites": [["Sb", "4a", 0.0225, 0.0358, 0], ["Sb", "4a", 0.1273, 0.5008, 0.2483], ["O", "4a", 0.0822, 0.7979, 0.8052], ["O", "4a", 0.1482, 0.668, 0.4076], ["O", "4a", 0.1512, 0.2946, 0.6912], ["O", "4a", 0.1825, 0.3428, 0.0952]]}}, "values": {"formation_energy_eV_per_atom": -1.496, "energy_above_hull_meV_per_atom": 0, "cohesive_energy_eV_per_atom": 4.24, "band_gap_eV": 2.62, "gap_is_direct": false, "least_direct_gap_eV": 2.65, "density_g_per_cm3": 6.53, "volume_Å3_per_atom": 13.04, "magnetic_order": "none", "formation_energy_with_spin_orbit_eV_per_atom": -1.482, "band_gap_with_spin_orbit_eV": 2.62, "least_direct_gap_with_spin_orbit_eV": 2.64, "dimensions_of_bonding": 3, "is_polar": true, "nearest_neighbours_Å": {"Sb–O": 1.95}, "neighbours": {"Sb1": "5 O (4 at 2.03 to 2.25 and 1 at 2.59 Å) [1 more O at 2.96 Å]", "Sb2": "6 O at 1.95 to 2.04 Å [SbO₆ octahedron, angles 81 to 99°]", "O1": "3 Sb (1 at 1.97, 1 at 1.98 and 1 at 2.59 Å, the nearest two 135° apart)", "O2": "3 Sb (2 at 2.04 and 1 at 2.19 Å)", "O3": "2 Sb at 1.95 and 1.97 Å (136° apart)", "O4": "3 Sb (1 at 2.01, 1 at 2.03 and 1 at 2.25 Å)"}, "shortest_distances_of_other_pairs_Å": {"Sb–Sb": 3.42}, "lowest_mixture_of_other_formulas": [{"formula": "Sb4O7", "space_group": "P-1", "share_of_atoms": 0.611, "formation_energy_eV_per_atom": -1.412, "structure_is_by_analogy": true}, {"formula": "Sb2O5", "space_group": "C2/c", "share_of_atoms": 0.389, "formation_energy_eV_per_atom": -1.415}], "energy_above_that_mixture_meV_per_atom": -83}, "measured": ["Measured at an unlisted temperature: a = 5.434 Å, b = 4.809 Å and c = 11.779 Å (Amador et al., Inorganic Chemistry, 1988; COD 9012516). The relaxed volume is 1.7% larger. In the measured cell, the relaxed fractional coordinates put every atom within 0.04 Å of its measured place.", "The measured enthalpy of formation is −1.567 eV per atom, at room temperature, taken here to be of the form with space group Pna2_1 (quoted by Friedrich et al., arXiv:1811.08952, 2018).", "A measured enthalpy of formation is usually for about 298 K, and from the elements in their standard states. It includes zero-point motion and the heat that the compound and its elements take up from 0 K, which a calculated formation energy leaves out.", "Measured: band gap 3.26 eV (powder, UV-vis absorption at room temperature).", "Measured on Sb2O4 (phase not stated): cohesive energy 4.1853 eV per atom (0 K).", "Measured: density 6.641 g/cm³ (cervantite, X-ray density).", "Measured: density 6.59 g/cm³ (cervantite).", "Measured: density 6.64 g/cm³ (cervantite, synthetic).", "Measured: formation enthalpy -907.5 kJ/mol for Sb2O4 (cervantite, 298.15 K).", "Measured: formation enthalpy -907.5 kJ/mol for Sb2O4, or -1.568 eV/atom (cervantite, 298.15 K).", "Measured: volume 12.83 Å³/atom (diffraction).", "Measured: volume 12.90 Å³/atom (diffraction)."], "notes_on_the_results": {"notes": ["Through its 5 O, Sb1 shares edges with 3 Sb, and corners with 4 Sb (Sb–O–Sb 118 to 138°). Through its 6 O, Sb2 shares an edge with 1 Sb, and corners with 8 Sb (Sb–O–Sb 118 to 138°).", "Another structure of this formula, a measured one (COD 9005378) in space group C2/c, lies 2 meV per atom below the crystal, which counts as a tie, and its volume is about 2% smaller.", "The relaxed crystal is itself among the listed phases, one from the Materials Project, and the Materials Project or the COD lists a sample in its space group.", "No moments survive from a start with parallel spins.", "The band gap is indirect, from Γ to a point near k = (0, 0, 0.34). At their nearest, the two edges' k-points lie 0.18 Å⁻¹ apart. The least direct gap lies at a point near k = (0, 0, 0.22). Here k is in the reciprocal axes of the conventional cell."]}, "run_times": {"relaxation_and_ground_state": ["Our DFT code, r²SCAN single point, 3 runs (24 atoms): from 16 s (24 k-points) to 47 s (32 k-points, spin-polarised) on 4 vCPUs, summing to 1.7 min.", "Our DFT code, r²SCAN relaxation (24 atoms, 32 k-points, 6 steps): 10 s on 16 vCPUs (AMD EPYC).", "Our DFT code, r²SCAN single point with band energies (24 atoms, 32 k-points, bands at 70 k-points): 20 s on 16 vCPUs (AMD EPYC).", "Our DFT code, r²SCAN single point with band energies (24 atoms, 32 k-points, bands at 13 k-points): 26 s on 4 vCPUs (AMD EPYC).", "Our DFT code, r²SCAN+SOC single point with band energies (24 atoms, 24 k-points, bands at 16 k-points): 27 s on 16 vCPUs (AMD EPYC).", "Together these used 24 vCPU-minutes."]}}